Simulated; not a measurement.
{"property": "core-level binding energies and their shifts (XPS)", "surface": "bare NiSi(010), in the setting Pnma, whose b is the shortest axis", "species": "COS (carbonyl sulfide), adsorbed whole. Its O is bonded to 1 Si of the surface; its C is bonded to 1 Si of the surface; its S is bonded to 1 Ni and 1 Si of the surface.", "structure_from": "r²SCAN+rVV10 in our DFT code relaxed it, after a search with a learned potential. It's the lowest structure found in which the adsorbate stays whole, and its reactions, which may lead lower, weren't searched for. In that functional it lies at -1.83 eV from the clean slab and the free adsorbate.", "series": ["Core levels after adsorption of COS on bare silicides and aluminides, changing the compound"], "slab": "The slab was cut from the bulk crystal, with 5 atomic layers. The lowest 2 are held at the bulk's places. Here its cell has 40 Ni, 40 Si, O, C and S in all, on 1.13 nm², which makes 0.89 of the added species per nm². This five-layer slab takes a (1×2) distortion of up to 0.5 Å, which is calculated and not a measured one, and an adsorbate can change it. The clean face is metastable, as a rearranged form of a slab of 80 atoms lies about 0.1 eV lower in r²SCAN+rVV10.", "definition": "A binding energy is the energy that takes one electron out of that atom's core shell, with the other electrons relaxed and the nuclei held, as in the main line of an X-ray photoelectron spectrum (XPS). It counts from the Fermi level. For a shift from a gas, the clean face's work function is added. A shift is this line less the other, so that a positive one is a higher binding energy. Its initial-state part is the change in the depth of the shell's Kohn–Sham level without a hole, and its final-state part is the rest, which is negative where the hole is better screened. Satellites, multiplets and vibrations are left out.", "method": "Plane-wave PAW DFT in VASP 6.6.1, in r²SCAN, RPBE and PBEsol, all on that one structure, with a cutoff of 450 eV, real-space projectors, Gaussian smearing of 0.15 eV, a shifted 3×3 mesh, and the Coulomb kernel cut off across the vacuum. The PAW files are Ni, Si_GW, O, C and S_GW. Each energy is the difference of two self-consistent total energies, with and without the hole (ΔSCF). The hole is spherical and has no spin, and the rest of the core is frozen. The runs have no spin. The electron goes to the Fermi level. Our own classical correction, for a charge and its mirror image with the calculated dipole, takes out the repulsion of the hole's periodic images. Charges are Bader's, from critic2, and count the hole's own. They're only a rough guide to a shift, since a hole makes its atom's basin swell, and the border between two atoms of one element moves easily. So a species' gain of Bader electrons overstates what the hole draws from the slab, most of all where its atom is bonded to the surface. A bond here is a distance within about 0.4 Å of the sum of two covalent radii.", "scale": "The calculation gives only differences, so each functional is made to match one measured line of each element, which no shift depends on: S 2p3/2 at 170.2 eV in H2S gas (as given by Jolly, 1980); O 1s at 539.9 eV in H2O gas (as given by Ozaki et al., 2016); C 1s at 290.84 eV in CH4 gas (as given by Wang and Chong, 2025); Ni 2p3/2 at 852.8 eV from the Fermi level in NiAl (as given by Hsu et al., 1988); Si 2p3/2 at 107.1 eV in SiH4 gas (our estimate from the 107.3 eV that Ozaki et al., 2016 give for Si 2p, which we take for the doublet's centre).", "known_errors": "Our lab check was on faces of metals, clean and with atoms or small molecules. r²SCAN missed 19 measured shifts of the substrate's own top atoms by 0.07 eV on average, or 20% of their mean size (RPBE by 0.06 eV and PBEsol by 0.06 eV), and by 0.1 at most, and had the right sign in 15 of the 15 of 0.2 eV or more. It missed 34 binding energies by 0.20 eV on average, or 0.05% (RPBE by 0.26 eV and PBEsol by 0.27 eV), and by 0.7 at most. In a change of those from one species or surface to another it missed by 0.29 eV, or 23% of the changes' mean size. That met our own marks. It had no case like this one, with such a species on this sort of substrate, so these values' errors may be larger. The scale of Ni is set in a metallic crystal, and carries over to other materials less well. On such scales r²SCAN's binding energies of gases were off from measurements by -0.1 to +0.1 eV for Sn, -1.2 to -0.3 eV for Ti, -1.1 to -0.3 eV for Cr, +0.3 to +0.4 eV for Fe and +0.2 to +0.9 eV for Co (at most 0.3%), and no other element was tested. A distance between such a line and another element's has that error too, and shifts between like compounds should be surer. On the molecules by which we chose the PAW files, r²SCAN's shifts differed on average from those of all-electron PySCF, whose whole core relaxes, by 0.29 eV for S (6%; 6 molecules; 0.05 eV in the final-state part alone), 0.03 eV for O (2%; 8 molecules; 0.05 eV in the final-state part alone), 0.05 eV for C (1%; 10 molecules; 0.03 eV in the final-state part alone), 0.08 eV for Ni (8%; 3 molecules; 0.23 eV in the final-state part alone) and 0.18 eV for Si (7%; 6 molecules; 0.11 eV in the final-state part alone). In tests on Al, Cu or Ru, a line moved by 0.02 eV on average and 0.07 at most with the holes twice as far apart, at the same coverage (6 holes, in PBEsol); by 0.01 eV on average and 0.02 at most with a finer k-mesh (6 holes, in PBEsol); by 0.04 eV on average and 0.14 at most with a cutoff of 600 eV and exact projectors (6 holes, in r²SCAN). At the top of a tall species the holes' distance moved one by 0.11 eV. No thicker slab of a metal was tested. No shift of a surface species from a free molecule was checked against measurements, and such a one also has the error of the face's vacuum level. The lines are for this coverage, and include the field of the species in the other cells. In three PBEsol tests outside metals, a quarter of the coverage moved a line by 0.14 to 0.37 eV, or 14 to 27% of the species' change to the vacuum level. A line also depends on its structure: bonds 0.02 Å shorter moved one molecule's Hf 4f by 0.22 eV.", "substrate": {"about": "Its own lines are of a hole in a supercell of 96 atoms of the bulk crystal, at the slab's calculated lattice. The scales' crystals have lattices of their own, so even a pure metal's line can differ a little from the one that sets its scale.", "binding_energy_eV": {"Ni 2p3/2": {"r²SCAN": 853.74, "RPBE": 853.68, "PBEsol": 853.66}, "Si 2p3/2": {"r²SCAN": 99.57, "RPBE": 99.68, "PBEsol": 99.77}}, "clean_face's_work_function_eV": {"r²SCAN": 4.72, "RPBE": 4.54, "PBEsol": 4.73}, "work_function_with_the_species_in_r²SCAN_eV": 4.83}, "lines": [{"line": "S 2p3/2", "atom": "S1", "which_is": "S in COS, bonded to C, and to Si and Ni of the surface", "atoms_like_it_with_itself": 1, "bond_lengths_ang": {"C": [1.75], "surface Si": [2.33], "surface Ni": [2.4]}, "height_over_the_clean_face's_outermost_heavy_atom_ang": 1.9, "binding_energy_eV": {"r²SCAN": 162.34, "RPBE": 162.34, "PBEsol": 162.42}, "shifts": [{"from": "free COS's S bonded to C", "eV": {"r²SCAN": -3.63, "RPBE": -3.69, "PBEsol": -3.55}, "initial-state_part_in_r²SCAN_eV": 0.33, "final-state_part_in_r²SCAN_eV": -3.96}], "in_r²SCAN": {"bader_charge_without_and_with_the_hole_e": [-0.33, -0.33], "species'_gain_of_bader_electrons_with_the_hole": 0.8, "correction_for_the_hole's_images_already_included_eV": 0.0}}, {"line": "O 1s", "atom": "O2", "which_is": "O in COS, bonded to C, and to Si of the surface", "atoms_like_it_with_itself": 1, "bond_lengths_ang": {"C": [1.31], "surface Si": [1.79]}, "height_over_the_clean_face's_outermost_heavy_atom_ang": 1.5, "binding_energy_eV": {"r²SCAN": 531.81, "RPBE": 531.75, "PBEsol": 531.91}, "shifts": [{"from": "free COS's O bonded to C", "eV": {"r²SCAN": -3.9, "RPBE": -3.98, "PBEsol": -3.78}, "initial-state_part_in_r²SCAN_eV": -0.28, "final-state_part_in_r²SCAN_eV": -3.62}], "in_r²SCAN": {"bader_charge_without_and_with_the_hole_e": [-1.34, -0.84], "species'_gain_of_bader_electrons_with_the_hole": 0.76, "correction_for_the_hole's_images_already_included_eV": 0.0}}, {"line": "C 1s", "atom": "C3", "which_is": "C in COS, bonded to O and S, and to Si of the surface", "atoms_like_it_with_itself": 1, "bond_lengths_ang": {"O": [1.31], "S": [1.75], "surface Si": [1.9]}, "height_over_the_clean_face's_outermost_heavy_atom_ang": 1.3, "binding_energy_eV": {"r²SCAN": 284.86, "RPBE": 284.84, "PBEsol": 285.04}, "shifts": [{"from": "free COS's C bonded to O and S", "eV": {"r²SCAN": -5.82, "RPBE": -5.65, "PBEsol": -5.46}, "initial-state_part_in_r²SCAN_eV": -0.43, "final-state_part_in_r²SCAN_eV": -5.39}], "in_r²SCAN": {"bader_charge_without_and_with_the_hole_e": [0.0, -0.75], "species'_gain_of_bader_electrons_with_the_hole": 1.1, "correction_for_the_hole's_images_already_included_eV": 0.0}}, {"line": "Ni 2p3/2", "atom": "Ni4", "which_is": "surface Ni bonded to 4 Si, and to S of the species", "atoms_like_it_with_itself": 1, "bond_lengths_ang": {"Si": [2.23, 2.24, 2.3, 2.33], "species S": [2.4]}, "height_over_the_clean_face's_outermost_heavy_atom_ang": 0.1, "binding_energy_eV": {"r²SCAN": 852.95, "RPBE": 852.91, "PBEsol": 852.91}, "shifts": [{"from": "the substrate's own line", "eV": {"r²SCAN": -0.79, "RPBE": -0.77, "PBEsol": -0.75}, "initial-state_part_in_r²SCAN_eV": -0.78, "final-state_part_in_r²SCAN_eV": -0.01}], "in_r²SCAN": {"bader_charge_without_and_with_the_hole_e": [-0.4, -0.02], "correction_for_the_hole's_images_already_included_eV": 0.0}}, {"line": "Si 2p3/2", "atom": "Si5", "which_is": "surface Si bonded to 4 Ni and Si, and to C of the species", "atoms_like_it_with_itself": 1, "bond_lengths_ang": {"Ni": [2.25, 2.32, 2.34, 2.39], "Si": [2.52], "species C": [1.9]}, "height_over_the_clean_face's_outermost_heavy_atom_ang": 0.0, "binding_energy_eV": {"r²SCAN": 99.2, "RPBE": 99.29, "PBEsol": 99.39}, "shifts": [{"from": "the substrate's own line", "eV": {"r²SCAN": -0.36, "RPBE": -0.39, "PBEsol": -0.38}, "initial-state_part_in_r²SCAN_eV": -0.43, "final-state_part_in_r²SCAN_eV": 0.07}], "in_r²SCAN": {"bader_charge_without_and_with_the_hole_e": [0.91, 0.07], "correction_for_the_hole's_images_already_included_eV": 0.0}}, {"line": "Si 2p3/2", "atom": "Si6", "which_is": "surface Si bonded to 4 Ni and Si, and to S of the species", "atoms_like_it_with_itself": 1, "bond_lengths_ang": {"Ni": [2.24, 2.28, 2.31, 2.38], "Si": [2.58], "species S": [2.33]}, "height_over_the_clean_face's_outermost_heavy_atom_ang": 0.0, "binding_energy_eV": {"r²SCAN": 99.53, "RPBE": 99.6, "PBEsol": 99.72}, "shifts": [{"from": "the substrate's own line", "eV": {"r²SCAN": -0.04, "RPBE": -0.08, "PBEsol": -0.05}, "initial-state_part_in_r²SCAN_eV": 0.13, "final-state_part_in_r²SCAN_eV": -0.17}], "in_r²SCAN": {"bader_charge_without_and_with_the_hole_e": [0.75, -0.08], "correction_for_the_hole's_images_already_included_eV": 0.0}}, {"line": "Si 2p3/2", "atom": "Si7", "which_is": "surface Si bonded to 4 Ni and Si, and to O of the species", "atoms_like_it_with_itself": 1, "bond_lengths_ang": {"Ni": [2.27, 2.33, 2.35, 2.41], "Si": [2.49], "species O": [1.79]}, "height_over_the_clean_face's_outermost_heavy_atom_ang": 0.1, "binding_energy_eV": {"r²SCAN": 99.95, "RPBE": 99.99, "PBEsol": 100.1}, "shifts": [{"from": "the substrate's own line", "eV": {"r²SCAN": 0.38, "RPBE": 0.32, "PBEsol": 0.33}, "initial-state_part_in_r²SCAN_eV": 0.3, "final-state_part_in_r²SCAN_eV": 0.08}], "in_r²SCAN": {"bader_charge_without_and_with_the_hole_e": [0.93, 0.23], "correction_for_the_hole's_images_already_included_eV": 0.0}}], "agreement_of_the_functionals": {"shifts_whose_sign_they_agree_on": 6, "shifts_whose_sign_they_disagree_on": 0, "other_shifts_within_0.1_eV_of_zero_in_one_or_more": 1, "their_mean_span": "0.12 eV, or 6% of the shifts' mean size"}, "clean_face's_top_atoms'_binding_energies_in_r²SCAN_eV": ["Si bonded to 4 Ni and Si, 0.0 Å deep: 98.99", "Ni bonded to 4 Si, 0.0 Å deep: 852.90", "Si bonded to 5 Ni, 0.0 Å deep: 99.49", "Ni bonded to 5 Si, 0.1 Å deep: 852.82", "Ni bonded to 6 Si, 1.4 Å deep: 853.49", "Si bonded to 6 Ni and Si, 1.7 Å deep: 99.35", "Ni bonded to 6 Si, 2.0 Å deep: 853.55"], "structure": {"about": "In Å, with z along the outward normal. The atoms with lines are numbered, and the rest of the species and the slab's nearest atoms follow.", "cell_ang": [[10.179, 0.0, 0.0], [0.0, 11.095, 0.0], [0.0, 0.0, 19.0]], "atoms": ["S1 0.00 0.00 0.00", "O2 -2.55 0.49 -0.43", "C3 -1.33 0.93 -0.65", "Ni4 -0.33 -1.47 -1.87", "Si5 -1.19 2.33 -1.93", "Si6 1.36 -0.01 -1.89", "Si7 -3.54 0.03 -1.86", "Si 0.66 -2.54 -3.55", "Ni -2.86 3.85 -2.00", "Ni -5.31 -1.38 -1.97", "Ni 2.31 -2.08 -2.06", "Si -1.80 -0.72 -3.48", "Ni 2.37 1.49 -3.34", "Ni -0.30 4.47 -2.05", "Ni -2.83 -2.18 -2.08", "Si -1.12 -3.67 -1.92", "Ni -2.72 1.50 -3.50", "Ni -0.16 0.85 -3.51", "Ni -5.23 0.90 -3.32", "Si 0.71 3.03 -3.43", "Si 3.32 -0.67 -3.45", "Si -1.87 4.95 -3.61", "Si -4.41 -2.56 -3.61", "Si -1.11 2.08 -5.20", "Si 1.45 0.32 -5.16", "Si -3.67 0.30 -5.18", "Ni -0.24 -1.20 -5.22", "Si -4.36 3.08 -3.47", "Si -6.18 2.41 -1.88"]}, "run_times": ["the ground state of a slab in VASP, in PBEsol and then RPBE and then r²SCAN (83 atoms): 1,828 s on 16 vCPUs (AMD EPYC).", "a core hole of a slab in VASP, in PBEsol and then RPBE and then r²SCAN, 7 runs (83 atoms): 951 to 2,106 s each on 16 vCPUs (AMD EPYC, Intel Xeon)."]}